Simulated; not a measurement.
{"formula": "CoAl", "space_group": "Pm-3m", "property": "relaxed structure and ground state", "method": {"name": "BEEF-vdW", "program": "VASP 6.6.1", "in_general": "The crystal is relaxed with density functional theory in VASP, a plane-wave PAW code, using BEEF-vdW, a nonlocal van der Waals functional that was trained on molecules, solids and surfaces, with spin. DFT starts from a learned potential's guess (PET-MAD or PET-OMat) where that lies near the starting structure, and from the starting structure too where the guess goes far. A few collinear magnetic orders are tried wherever a moment survives, and the relaxation keeps the starting symmetry unless such an order lowers it. All this is at 0 K, for perfectly ordered crystals, without zero-point energy, spin–orbit coupling or a Hubbard U. VASP gives the energies, forces and stresses, and our own optimiser moves the atoms and the cell, with the stress corrected for the finite cutoff."}, "structure": {"cell": {"a": 2.858}, "sites": [["Co", "1a", 0, 0, 0], ["Al", "1b", 0.5, 0.5, 0.5]], "relaxed_in": "BEEF-vdW", "starting_structure": "a calculated one from the Open Quantum Materials Database", "before_relaxation": {"space_group": "Pm-3m", "cell": {"a": 2.82}, "sites": [["Co", "1a", 0, 0, 0], ["Al", "1b", 0.5, 0.5, 0.5]]}}, "values": {"volume_Å3_per_atom": 11.67, "density_g_per_cm3": 6.11, "formation_energy_eV_per_atom": -0.58, "band_gap_eV": 0.0, "magnetic_order": "none"}, "notes_on_the_results": {"notes": ["Relaxed CoAl: space group Pm-3m, 2 atoms in the primitive cell, 11.67 Å³ per atom, 6.11 g/cm³", "Neighbours: Co has 8 Al at 2.48 Å and 6 Co at 2.86 Å. Al has 8 Co at 2.48 Å and 6 Al at 2.86 Å.", "Formation energy: −0.580 eV per atom, from ferromagnetic hcp Co (space group P6_3/mmc) and fcc Al (space group Fm-3m).", "Magnetism: no moments. No lower state came from starting with parallel or opposed spins. The first, coarse run had moments, which died in the relaxation.", "Band gap (BEEF-vdW): none, so it is a metal. The density of states at the Fermi level, averaged over about 0.1 eV, is 0.38 per eV per atom."]}, "run_times": {"this_calculation": ["VASP, BEEF-vdW single point, 7 runs (light settings): from 9 s (2 atoms, 13×13×13 k-mesh) to 2.0 min (4 atoms, 1,024 k-points, spin-polarised) on 16 vCPUs, summing to 4.1 min.", "The learned potential PET-OMat, finite-difference Hessian to precondition DFT's relaxation, 3 runs (2 atoms): 8 to 11 s each on 4 vCPUs (AMD EPYC), summing to 27 s.", "VASP, BEEF-vdW relaxation, 3 runs (2 atoms, 3 steps): from 38 s (4,394 k-points) to 55 s (2,048 k-points, spin-polarised) on 16 vCPUs (AMD EPYC), summing to 2.4 min.", "VASP, BEEF-vdW single point with band energies (2 atoms, 2,048 k-points, bands at 176 k-points): 18 s on 16 vCPUs (AMD EPYC).", "Together these used 1.8 vCPU-hours."]}}